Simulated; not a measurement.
{"formula": "C5H5O2N3", "space_group": "P2_1/m", "property": "orbital make-up of the electronic states", "method": {"name": "r²SCAN+rVV10, with Löwdin's projections of the states", "program": "our DFT code", "known_error": "In our tests on 61 crystals, our DFT code and VASP agreed within 0.05 eV on a centre and 1 point on a share nine times in ten, but another choice of orbitals often changes a share by 10 to 60% of itself, and typically moves a centre by 0.1 eV, or by 0.3 for an early metal's d and 0.7 for a metal's p."}, "notes": ["Our DFT code projects the states on free atoms' orbitals, made orthogonal by Löwdin's method, and our own script averages over energy, so counts and shares are approximate.", "A shell's centre is the mean energy of the middle 80% of its filled states, over all its element's atoms, and its marks are the means around their 10% and 90% points. Its count includes its share of the bonds, so a formally empty shell has one too.", "Energies are from the valence-band top, and states are counted down to −12 eV. A shell may have gaps between its marks, so its centre is a mean and needn't be a level. Weight in a distant band can pull a mark far out, and the centre too.", "The shares of the highest filled and the lowest empty state are means over any states that are degenerate with them. Those within 0.3 eV can differ, since a flatter band nearby can outweigh that state.", "The rest of the states lies in shells that aren't named, such as most elements' outer s, or in no orbital, as between the atoms.", "The remaining notes are on the crystal's structure and ground state.", "In a crystal of molecules, the gap in r²SCAN+rVV10 was typically 35 to 45% narrower than by G₀W₀ in our tests."], "caution": "Some of these results are doubtful; see the notes after them.", "values": {"filled_shells": {"C 2p": {"electrons_per_atom": 2.4, "centre_eV": -5.23, "lower_mark_eV": -9.2, "upper_mark_eV": -0.9}, "H 1s": {"electrons_per_atom": 0.7, "centre_eV": -5.7, "lower_mark_eV": -9.4, "upper_mark_eV": -3.0}, "O 2p": {"electrons_per_atom": 4.6, "centre_eV": -3.38, "lower_mark_eV": -6.5, "upper_mark_eV": -1.0}, "N 2p": {"electrons_per_atom": 3.3, "centre_eV": -5.21, "lower_mark_eV": -10.3, "upper_mark_eV": -0.8}}, "shares_within_0.3_eV_of_the_valence_band_top_percent": {"C 2p": 64, "N 2p": 25, "O 2p": 6, "H 1s": 1, "the rest": 5}, "shares_within_0.3_eV_of_the_conduction_band_bottom_percent": {"C 2p": 70, "O 2p": 19, "H 1s": 2, "N 2p": 2, "the rest": 7}, "shares_of_the_highest_filled_state_percent": {"C 2p": 58, "N 2p": 30, "O 2p": 5, "H 1s": 1, "the rest": 5}, "shares_of_the_lowest_empty_state_percent": {"C 2p": 63, "O 2p": 23, "H 1s": 3, "N 2p": 2, "the rest": 9}}, "structure": {"cell": {"a": 3.627, "b": 9.463, "c": 8.091, "beta": 99.11}, "sites": [["C", "2e", 0.2022, 0.25, 0.0303], ["C", "4f", 0.2667, 0.1794, 0.4653], ["C", "4f", 0.3484, 0.129, 0.773], ["H", "2e", 0.4492, 0.25, 0.1263], ["H", "4f", 0.0404, 0.1548, 0.0431], ["H", "4f", 0.1827, 0.092, 0.3825], ["O", "4f", 0.2788, 0.0089, 0.8079], ["N", "2e", 0.3105, 0.25, 0.865], ["N", "4f", 0.4956, 0.173, 0.6303]], "relaxed_in": "r²SCAN+rVV10", "starting_structure": "a measured one from the Crystallography Open Database"}, "ground_state": {"method": "r²SCAN+rVV10", "program": "our DFT code", "energy_above_hull_meV_per_atom": 375, "magnetic_order": "none"}, "notes_on_the_results": {"notes": ["What a shell has below the lowest energy that is counted, as in the 2s bands of N, O and F, is left out, so its count can be short. That limit may run through a band here, so the marks and centres of N 2p may depend on it.", "The remaining notes are on the crystal's structure and ground state.", "Its volume ends 6% smaller than in the measured structure from which it began. The calculation leaves out thermal and zero-point expansion.", "Another structure of this formula, a measured one (COD 2004980) in space group P2_1/c, made of separate C₅H₅O₂N₃ molecules whose atoms are bonded differently, lies 196 meV per atom below the crystal."]}, "run_times": {"this_property": ["Our DFT code, r²SCAN+rVV10 single point with density of states (30 atoms, 84 k-points, 672-point k-mesh for the density of states): 37 s on 16 vCPUs (AMD EPYC)."]}}